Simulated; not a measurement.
{"material": "amorphous SiZrO₄ on monolayer WSe₂", "family": "amorphous insulators on monolayer channels", "design": {"channel": "WSe2", "host": "Si", "guest": "Zr", "share": 0.5, "nitrogen": 0}, "what": "one periodic stack of amorphous SiZrO₄ and monolayer WSe₂, with two interfaces", "formula": "W12Zr21H8O88Se24Si21", "method": "A stack is periodic, with one perfect trigonal prismatic sheet of 12 formula units between the two faces of a film of the insulator. The film was melted and quenched alone by the learned potential PET-MAD, with every mass set to 25 u, and four hydrogens on each face, which extra anions balance (two H₂O in an oxide). Restraints kept it within 21 Å, the anions apart, and each hydrogen on an anion near its face. That potential, with D3's dispersion, laid the sheet on the film and set the stack's height. Then r²SCAN+rVV10 relaxed its atoms for up to about eight steps at Γ, and r²SCAN at one other k-point lined up the sheet and the film's middle by the potentials at their atoms. The insulator's edges are medians over 6 cells of the glass alone, which PET-MAD quenched and r²SCAN relaxed. They are from PBE0 with 1/ε∞ of exact exchange, in one snapshot of PET-MAD's zero-point and 300 K vibrations. The sheet is cut from the 2H crystal, as r²SCAN+rVV10 relaxes that. Its edges are the free sheet's in HSE06, each moved as spin–orbit coupling moves r²SCAN's. The code is our DFT code, but for the crystal, the spin–orbit shifts and the glass's ε∞, which are VASP's.", "check_against_measurements": {"summary": "This method failed its check, against 20 barriers for holes by photoemission on MoS₂ and WS₂ of one or more layers. A change of insulator was 1.31 eV off (root mean square), where 0.5 was allowed and predicting no change gives 1.28. The values were 1.0 eV off, and the worst, one each of TiO₂ and ZnO, 2.5 eV. Three changes of channel on silica were 0.95 eV off, against 0.57. Six conduction edges by internal photoemission were from 0.4 eV too low to 1.4 eV too high. These figures are from before hydrogen was tethered to the anions in the melt. The channel's gap, which the barrier for electrons subtracts, is unchecked, as are the density, the permittivity and the bonds.", "properties": {}}, "caveats": ["The barriers rest on the dipoles of the film's faces, which the potential and the assumed amount of hydrogen set, and the standard errors leave that out. The potential feels no long-range field, and nothing keeps a film unpolarised. So a stack's barriers are for the film's middle, between faces whose own can differ by 2 eV. An insulator that is grown on a sheet may meet it quite differently, and its screening of the sheet's gap isn't included.", "A stack has a gap if r²SCAN gives it over 0.3 eV at its one k-point. The others are averaged in, and the mean is unsound if they are the majority.", "By our own rule, a cell is partly crystallised if its cations' strongest Bragg peak is over half a perfect crystal's. Glassy ones have 0.15 to 0.4 of it, and some lie between.", "The hybrid's gaps of these glasses can miss those of real films by about 2 eV either way. Silica's is 9.9 eV against a measured 8.9 (Afanas'ev and Stesmans, 2000).", "The quick quench leaves defects in some films, such as molecules of water, or silicon with under four anions."], "against_photoemission": "This very pair wasn't compared. In the check's SiO₂ on multilayer WSe₂, the insulator's conduction edge over the channel's valence edge is 0.41 eV below one group's measured value. This design may miss by another amount.", "this_stack": {"electron_barrier_ev": 1.24, "hole_barrier_ev": 4.303, "r2scan_gap_at_one_k_point_ev": 2.1}, "mean_of_all_stacks": {"electron_barrier_ev": 1.36, "hole_barrier_ev": 4.186, "percent_with_a_gap": 100.0}, "partly_crystallised": false, "strongest_bragg_peak_of_the_cations": 0.202, "closest_pair_across_without_hydrogen": {"atoms": "Se–O", "angstrom": 3.05}, "hydrogens_on_no_anion": 0, "oxygens_with_two_or_more_hydrogens": 0, "silicons_with_under_four_anions": 0, "quench_ps": 14.4, "structure_from_learned_potential": {"lattice_angstrom": [[11.424, 0.0, 0.0], [-5.712, 9.894, 0.0], [0.0, 0.0, 27.137]], "sites_fractional": [["W", 0.1515, 0.6579, 0.0496], ["Se", 0.8172, 0.3237, 0.9885], ["Se", 0.8199, 0.3244, 0.1107], ["W", 0.3185, 0.991, 0.0504], ["Se", 0.9847, 0.6577, 0.9887], ["Se", 0.9857, 0.6576, 0.1113], ["W", 0.152, 0.1578, 0.0501], ["Se", 0.8179, 0.824, 0.9894], ["Se", 0.8186, 0.8246, 0.1117], ["W", 0.3187, 0.4904, 0.0499], ["Se", 0.9848, 0.1559, 0.9886], ["Se", 0.9851, 0.1584, 0.1112], ["W", 0.4846, 0.8241, 0.0508], ["Se", 0.1526, 0.4913, 0.9882], ["Se", 0.1499, 0.4894, 0.1097], ["W", 0.4842, 0.3233, 0.0507], ["Se", 0.1518, 0.9906, 0.989], ["Se", 0.1517, 0.9911, 0.1114], ["W", 0.6516, 0.6579, 0.0508], ["Se", 0.319, 0.324, 0.9888], ["Se", 0.3178, 0.3243, 0.1116], ["W", 0.8181, 0.9908, 0.0504], ["Se", 0.486, 0.6585, 0.9892], ["Se", 0.4841, 0.6568, 0.1117], ["W", 0.6514, 0.1576, 0.0505], ["Se", 0.3194, 0.8247, 0.9889], ["Se", 0.317, 0.8234, 0.1115], ["W", 0.8193, 0.491, 0.0502], ["Se", 0.4853, 0.1577, 0.9892], ["Se", 0.4851, 0.1572, 0.112], ["W", 0.985, 0.8242, 0.0503], ["Se", 0.6513, 0.4906, 0.9902], ["Se", 0.6522, 0.4905, 0.1116], ["W", 0.9846, 0.3234, 0.049], ["Se", 0.6505, 0.9903, 0.99], ["Se", 0.6517, 0.9913, 0.112], ["Zr", 0.8198, 0.8391, 0.614], ["Si", 0.2978, 0.2616, 0.4077], ["O", 0.6745, 0.518, 0.8704], ["O", 0.1633, 0.1609, 0.4395], ["O", 0.1513, 0.909, 0.3866], ["O", 0.4725, 0.5842, 0.2435], ["O", 0.4663, 0.8583, 0.5342], ["O", 0.4986, 0.9436, 0.621], ["Si", 0.6725, 0.8892, 0.8577], ["Si", 0.2257, 0.4704, 0.3579], ["O", 0.3421, 0.739, 0.6696], ["O", 0.373, 0.9669, 0.3414], ["O", 0.5026, 0.103, 0.5434], ["Zr", 0.5255, 0.4809, 0.6083], ["O", 0.316, 0.8002, 0.4513], ["O", 0.1205, 0.8344, 0.6942], ["O", 0.1441, 0.82, 0.8791], ["Zr", 0.9793, 0.4328, 0.6031], ["O", 0.9816, 0.6921, 0.52], ["O", 0.3212, 0.5987, 0.5664], ["O", 0.178, 0.5971, 0.7401], ["O", 0.614, 0.2463, 0.6905], ["O", 0.3869, 0.0133, 0.6934], ["O", 0.9553, 0.9247, 0.4725], ["O", 0.4042, 0.2162, 0.7692], ["O", 0.1154, 0.3256, 0.7115], ["O", 0.8244, 0.4512, 0.7399], ["O", 0.7549, 0.2976, 0.2229], ["O", 0.6994, 0.6614, 0.3122], ["Zr", 0.1312, 0.2552, 0.6414], ["O", 0.6484, 0.5546, 0.3946], ["O", 0.1114, 0.5578, 0.4597], ["O", 0.1475, 0.4592, 0.6407], ["O", 0.7016, 0.654, 0.592], ["Zr", 0.5082, 0.9277, 0.3164], ["O", 0.8625, 0.4349, 0.393], ["O", 0.3121, 0.0789, 0.6106], ["Si", 0.7263, 0.267, 0.2818], ["O", 0.3134, 0.3445, 0.6174], ["Zr", 0.3613, 0.9609, 0.4945], ["O", 0.9584, 0.6938, 0.3297], ["Zr", 0.5933, 0.6043, 0.7245], ["O", 0.8974, 0.8624, 0.3722], ["Zr", 0.1598, 0.9944, 0.6554], ["O", 0.9674, 0.5572, 0.8477], ["O", 0.4144, 0.7734, 0.2714], ["Si", 0.0685, 0.7541, 0.5686], ["O", 0.8439, 0.4334, 0.6466], ["O", 0.9293, 0.6803, 0.4201], ["O", 0.9029, 0.7508, 0.847], ["O", 0.6904, 0.6276, 0.7861], ["O", 0.381, 0.9287, 0.7828], ["O", 0.0114, 0.8331, 0.6016], ["Si", 0.7378, 0.6624, 0.8426], ["Zr", 0.9936, 0.5095, 0.7793], ["O", 0.8928, 0.4172, 0.5349], ["O", 0.7057, 0.1388, 0.4939], ["Si", 0.7394, 0.0626, 0.7671], ["O", 0.9569, 0.2165, 0.483], ["O", 0.4733, 0.593, 0.6538], ["O", 0.8252, 0.1942, 0.4011], ["Zr", 0.6442, 0.0003, 0.5612], ["O", 0.7639, 0.9753, 0.4473], ["O", 0.5758, 0.332, 0.5911], ["O", 0.5251, 0.8692, 0.8716], ["Si", 0.9066, 0.3311, 0.3686], ["O", 0.7146, 0.1902, 0.5939], ["Si", 0.0624, 0.2466, 0.527], ["O", 0.3807, 0.424, 0.7338], ["Zr", 0.4969, 0.1272, 0.6278], ["Si", 0.1073, 0.0481, 0.4835], ["O", 0.4054, 0.0602, 0.4307], ["O", 0.688, 0.3752, 0.3055], ["O", 0.721, 0.7787, 0.6845], ["O", 0.6803, 0.155, 0.7881], ["O", 0.7094, 0.4469, 0.4862], ["Zr", 0.6796, 0.2896, 0.5381], ["O", 0.2882, 0.6159, 0.3852], ["Zr", 0.567, 0.8374, 0.6771], ["Zr", 0.3284, 0.7611, 0.5919], ["O", 0.2498, 0.59, 0.2117], ["O", 0.0915, 0.64, 0.5985], ["O", 0.2834, 0.3764, 0.3777], ["O", 0.6793, 0.7528, 0.8672], ["O", 0.2321, 0.8458, 0.5569], ["O", 0.2018, 0.3793, 0.5137], ["O", 0.6957, 0.7323, 0.459], ["O", 0.6467, 0.486, 0.6798], ["Zr", 0.5857, 0.5111, 0.4659], ["O", 0.3189, 0.1673, 0.3678], ["O", 0.6071, 0.8574, 0.3553], ["O", 0.4252, 0.3452, 0.4447], ["O", 0.0118, 0.0428, 0.6387], ["O", 0.7075, 0.9323, 0.8007], ["O", 0.2028, 0.9894, 0.4949], ["Si", 0.9968, 0.7967, 0.377], ["O", 0.2271, 0.1705, 0.6973], ["Si", 0.3397, 0.5184, 0.5219], ["O", 0.8643, 0.3006, 0.3114], ["Zr", 0.2515, 0.8085, 0.7313], ["Si", 0.7999, 0.881, 0.4826], ["O", 0.9008, 0.131, 0.7552], ["O", 0.6447, 0.0009, 0.7178], ["O", 0.0865, 0.7319, 0.7852], ["Si", 0.3508, 0.6161, 0.258], ["O", 0.0325, 0.3635, 0.7975], ["O", 0.3689, 0.5996, 0.4703], ["O", 0.7045, 0.9276, 0.6201], ["Si", 0.8125, 0.1343, 0.4555], ["Zr", 0.7014, 0.7637, 0.3768], ["O", 0.2658, 0.5075, 0.3007], ["O", 0.0914, 0.1231, 0.5325], ["O", 0.066, 0.3886, 0.3686], ["O", 0.7761, 0.9083, 0.5391], ["Si", 0.2992, 0.2595, 0.7475], ["Zr", 0.5009, 0.1131, 0.7537], ["O", 0.4737, 0.503, 0.532], ["Si", 0.7341, 0.4069, 0.6897], ["Si", 0.3126, 0.0247, 0.382], ["Si", 0.0522, 0.2569, 0.7652], ["O", 0.1699, 0.2253, 0.7848], ["Zr", 0.7819, 0.535, 0.3495], ["Si", 0.0259, 0.7192, 0.8411], ["O", 0.6243, 0.1067, 0.2863], ["O", 0.4808, 0.6953, 0.7356], ["O", 0.0083, 0.2638, 0.5809], ["Si", 0.2693, 0.6463, 0.4425], ["Zr", 0.9365, 0.5509, 0.4699], ["O", 0.7854, 0.0092, 0.8929], ["Zr", 0.2908, 0.5379, 0.698], ["H", 0.7936, 0.3908, 0.2137], ["H", 0.1803, 0.4978, 0.2066], ["H", 0.5115, 0.6177, 0.2114], ["H", 0.621, 0.6189, 0.2904], ["H", 0.8753, 0.0232, 0.8899], ["H", 0.4795, 0.8826, 0.8439], ["H", 0.6956, 0.516, 0.9046], ["H", 0.2345, 0.8519, 0.8671]]}, "structure_after_r2scan": {"lattice_angstrom": [[11.424, 0.0, 0.0], [-5.712, 9.894, 0.0], [0.0, 0.0, 27.137]], "sites_fractional": [["W", 0.1314, 0.6546, 0.0481], ["Se", 0.7969, 0.3201, 0.9863], ["Se", 0.7995, 0.3213, 0.1092], ["W", 0.2983, 0.9872, 0.0488], ["Se", 0.9648, 0.6547, 0.9866], ["Se", 0.9652, 0.6539, 0.1101], ["W", 0.1316, 0.1542, 0.0489], ["Se", 0.7985, 0.8211, 0.9873], ["Se", 0.7985, 0.8212, 0.1105], ["W", 0.2987, 0.4874, 0.0485], ["Se", 0.965, 0.1528, 0.987], ["Se", 0.9646, 0.1549, 0.11], ["W", 0.4645, 0.8206, 0.0492], ["Se", 0.1322, 0.4879, 0.9865], ["Se", 0.1293, 0.4858, 0.1086], ["W", 0.4635, 0.3194, 0.0491], ["Se", 0.1316, 0.9875, 0.9873], ["Se", 0.1315, 0.9874, 0.1103], ["W", 0.6318, 0.6552, 0.0489], ["Se", 0.2981, 0.3204, 0.9871], ["Se", 0.2977, 0.321, 0.1105], ["W", 0.7978, 0.9874, 0.0488], ["Se", 0.4654, 0.6551, 0.9871], ["Se", 0.465, 0.6537, 0.1104], ["W", 0.631, 0.1544, 0.0488], ["Se", 0.2994, 0.8214, 0.9872], ["Se", 0.2971, 0.8199, 0.1104], ["W", 0.7994, 0.4878, 0.0483], ["Se", 0.4643, 0.1537, 0.9872], ["Se", 0.4645, 0.1536, 0.1107], ["W", 0.9648, 0.8206, 0.0488], ["Se", 0.6306, 0.4871, 0.9883], ["Se", 0.6321, 0.4873, 0.1101], ["W", 0.9641, 0.3199, 0.0475], ["Se", 0.6301, 0.9871, 0.9879], ["Se", 0.6315, 0.988, 0.1107], ["Zr", 0.8288, 0.8447, 0.6157], ["Si", 0.3007, 0.2604, 0.4084], ["O", 0.6859, 0.5202, 0.8682], ["O", 0.1661, 0.1591, 0.4402], ["O", 0.1558, 0.9109, 0.3918], ["O", 0.4833, 0.5832, 0.2515], ["O", 0.4715, 0.8568, 0.5349], ["O", 0.503, 0.9439, 0.6213], ["Si", 0.671, 0.8858, 0.856], ["Si", 0.223, 0.4645, 0.3583], ["O", 0.347, 0.7405, 0.6695], ["O", 0.3664, 0.9575, 0.3418], ["O", 0.5109, 0.1018, 0.5439], ["Zr", 0.5358, 0.4878, 0.6084], ["O", 0.3156, 0.7971, 0.4516], ["O", 0.1285, 0.8343, 0.6919], ["O", 0.1472, 0.8274, 0.8794], ["Zr", 0.9852, 0.4352, 0.6031], ["O", 0.985, 0.6899, 0.5202], ["O", 0.3207, 0.5965, 0.5663], ["O", 0.1862, 0.6001, 0.7401], ["O", 0.6206, 0.2508, 0.6905], ["O", 0.3935, 0.0179, 0.6933], ["O", 0.9665, 0.92, 0.4765], ["O", 0.4114, 0.2207, 0.7689], ["O", 0.1208, 0.3281, 0.7111], ["O", 0.8321, 0.4566, 0.7391], ["O", 0.7506, 0.2861, 0.2242], ["O", 0.7097, 0.6737, 0.315], ["Zr", 0.1387, 0.2577, 0.6415], ["O", 0.6525, 0.5601, 0.396], ["O", 0.1136, 0.5533, 0.4616], ["O", 0.1516, 0.461, 0.641], ["O", 0.7119, 0.6597, 0.5919], ["Zr", 0.506, 0.9235, 0.3173], ["O", 0.8678, 0.4399, 0.3926], ["O", 0.3206, 0.0832, 0.6098], ["Si", 0.7261, 0.2667, 0.2831], ["O", 0.3224, 0.3523, 0.6188], ["Zr", 0.3701, 0.9602, 0.4946], ["O", 0.9654, 0.7004, 0.332], ["Zr", 0.6007, 0.6087, 0.7246], ["O", 0.9039, 0.8672, 0.376], ["Zr", 0.1698, 0.9978, 0.6552], ["O", 0.9758, 0.5637, 0.8466], ["O", 0.4138, 0.7667, 0.2733], ["Si", 0.0736, 0.7553, 0.5683], ["O", 0.8473, 0.4371, 0.6451], ["O", 0.9314, 0.681, 0.4222], ["O", 0.9104, 0.7567, 0.8445], ["O", 0.7006, 0.6306, 0.7845], ["O", 0.391, 0.9326, 0.7819], ["O", 0.0201, 0.8375, 0.6011], ["Si", 0.7456, 0.6651, 0.8416], ["Zr", 0.0008, 0.5129, 0.7795], ["O", 0.8961, 0.4154, 0.5351], ["O", 0.7139, 0.1325, 0.4954], ["Si", 0.7458, 0.0647, 0.7668], ["O", 0.9678, 0.2204, 0.4818], ["O", 0.4828, 0.6017, 0.6526], ["O", 0.8222, 0.196, 0.4033], ["Zr", 0.6498, 0.0006, 0.5619], ["O", 0.7832, 0.9774, 0.446], ["O", 0.5822, 0.3345, 0.5905], ["O", 0.5201, 0.8591, 0.8672], ["Si", 0.9059, 0.3305, 0.3696], ["O", 0.7198, 0.1898, 0.595], ["Si", 0.0711, 0.2491, 0.5265], ["O", 0.387, 0.4277, 0.733], ["Zr", 0.5039, 0.1284, 0.6285], ["Si", 0.1169, 0.0497, 0.4853], ["O", 0.4169, 0.0587, 0.4306], ["O", 0.6958, 0.3823, 0.3057], ["O", 0.7288, 0.7827, 0.685], ["O", 0.6882, 0.1588, 0.7876], ["O", 0.7124, 0.4409, 0.4852], ["Zr", 0.6843, 0.2892, 0.5387], ["O", 0.2851, 0.6099, 0.3857], ["Zr", 0.572, 0.8401, 0.6772], ["Zr", 0.3316, 0.7605, 0.5923], ["O", 0.2679, 0.5825, 0.2094], ["O", 0.0961, 0.6416, 0.5988], ["O", 0.2833, 0.372, 0.3776], ["O", 0.682, 0.7516, 0.8652], ["O", 0.2373, 0.8456, 0.5563], ["O", 0.2131, 0.3781, 0.5128], ["O", 0.7038, 0.7334, 0.4622], ["O", 0.6524, 0.4894, 0.6791], ["Zr", 0.5917, 0.5106, 0.4664], ["O", 0.3252, 0.166, 0.3696], ["O", 0.6059, 0.8585, 0.3586], ["O", 0.4284, 0.3466, 0.4453], ["O", 0.0192, 0.0452, 0.6389], ["O", 0.7103, 0.9321, 0.7991], ["O", 0.2203, 0.0008, 0.4964], ["Si", 0.0018, 0.8001, 0.3802], ["O", 0.2337, 0.1741, 0.6969], ["Si", 0.3465, 0.5206, 0.5219], ["O", 0.8631, 0.297, 0.3127], ["Zr", 0.2582, 0.8108, 0.7314], ["Si", 0.8118, 0.8822, 0.4843], ["O", 0.9074, 0.1327, 0.7552], ["O", 0.6528, 0.0064, 0.7167], ["O", 0.0973, 0.7385, 0.7848], ["Si", 0.3549, 0.6099, 0.2594], ["O", 0.0388, 0.3663, 0.7973], ["O", 0.3742, 0.602, 0.4704], ["O", 0.71, 0.9289, 0.6208], ["Si", 0.8215, 0.1336, 0.4561], ["Zr", 0.7077, 0.7719, 0.3801], ["O", 0.2605, 0.502, 0.3011], ["O", 0.0979, 0.1244, 0.5337], ["O", 0.0641, 0.3807, 0.3703], ["O", 0.7854, 0.9155, 0.5396], ["Si", 0.3062, 0.2633, 0.7471], ["Zr", 0.5086, 0.1174, 0.7543], ["O", 0.4821, 0.5087, 0.5325], ["Si", 0.7406, 0.4112, 0.6893], ["Si", 0.3171, 0.0227, 0.3837], ["Si", 0.0584, 0.2595, 0.7651], ["O", 0.1772, 0.2292, 0.7843], ["Zr", 0.7859, 0.5424, 0.3491], ["Si", 0.0342, 0.7261, 0.8406], ["O", 0.6197, 0.1081, 0.2912], ["O", 0.4863, 0.6978, 0.7354], ["O", 0.0178, 0.2687, 0.58], ["Si", 0.27, 0.6431, 0.443], ["Zr", 0.9383, 0.5479, 0.47], ["O", 0.777, 0.0068, 0.8919], ["Zr", 0.2966, 0.5398, 0.6979], ["H", 0.7933, 0.3758, 0.2107], ["H", 0.1996, 0.4916, 0.2016], ["H", 0.5164, 0.5954, 0.2182], ["H", 0.6303, 0.6356, 0.2934], ["H", 0.8647, 0.0157, 0.8957], ["H", 0.4776, 0.8766, 0.8393], ["H", 0.6798, 0.5129, 0.9035], ["H", 0.2383, 0.845, 0.8753]]}, "definitions": "The barrier for holes is the channel's valence edge less the insulator's, and that for electrons is the insulator's conduction edge less the channel's. By our own rule, the glass's valence edge passes over one filled level for every 20 anions, which in oxides usually puts it 0.2 to 0.7 eV under the highest, and with nitrogen can put it further. Its conduction edge passes over up to as many empty levels that are spread over fewer than ten atoms.", "run_times": ["r²SCAN and HSE06 on the channel in our DFT code, 2 runs (3 to 12 atoms): 24 to 45 s each on 16 vCPUs (AMD EPYC, Intel Xeon).", "melt, quench and vibrations of the glass with PET-MAD, 6 runs (108 atoms): 3,154 to 3,234 s each on 4 vCPUs (AMD EPYC).", "r²SCAN relaxation of the glass in our DFT code, 6 runs (108 atoms): 109 to 678 s each on 16 vCPUs (AMD EPYC, Intel Xeon).", "levels of the glass in our DFT code, once with HSE06 and twice with dielectric-dependent PBE0, 6 runs (108 atoms): 219 to 726 s each on 16 vCPUs (AMD EPYC, Intel Xeon).", "melt and quench of the film with PET-MAD, 16 runs (138 atoms): 2,340 to 4,537 s each on 4 vCPUs (AMD EPYC).", "relaxation of the sheet on the film with PET-MAD and D3, 16 runs (174 atoms): 453 to 1,020 s each on 4 vCPUs (AMD EPYC).", "r²SCAN+rVV10 relaxation of the stack in our DFT code, 15 runs (174 atoms): 90 to 253 s each on 16 vCPUs (AMD EPYC, Intel Xeon).", "r²SCAN+rVV10 relaxation of the stack in our DFT code, with no result as it stopped with an error, 2 runs: 234 to 244 s each on 16 vCPUs (AMD EPYC)."]}